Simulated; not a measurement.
{"formula": "BiInS2", "space_group": "P2_1/m", "property": "refractive index and optical absorption", "method": {"name": "r²SCAN with spin–orbit coupling, by independent particles, with the shift that would give HSE06's gap without the coupling, and without excitons, local fields or phonons", "program": "dft", "known_error": "In our tests it missed 15 measured gaps of compounds of Tl, Pb or Bi by 0.4 eV on average, mostly too low, and eight refractive indices were 4% too high."}, "notes": ["Each transition is smeared by 0.1 eV, which limits how well an onset is placed.", "Local fields would lower the index and the absorption most for light polarised perpendicular to its layers. In our tests on four layered semiconductors, that index less the one within the layers was 0.2 to 0.6 too high, so a large birefringence may be half the real one, and a small one many times too small or of the wrong sign.", "The remaining notes are on the crystal's structure and ground state.", "The ground state's two gaps alone don't show whether spin–orbit coupling has inverted the bands.", "Without spin–orbit coupling, the gap in r²SCAN+rVV10 of a compound of Pb, Bi or Po can be far wider than the real one, as it is in PbTe and Bi₂Te₃.", "With spin–orbit coupling a gap in r²SCAN+rVV10 is usually too narrow, unless the bands are inverted, so it needn't be nearer the real one than the gap without."], "caution": "The crystal's structure or ground state is in some doubt; see the notes after the results.", "structure": {"cell": {"a": 6.409, "b": 3.901, "c": 9.163, "beta": 105.32}, "sites": [["Bi", "2e", 0.0618, 0.25, 0.319], ["In", "2e", 0.4239, 0.25, 0.1584], ["S", "2e", 0.3115, 0.25, 0.8532], ["S", "2e", 0.7369, 0.25, 0.5106]], "relaxed_in": "r²SCAN+rVV10", "starting_structure": "a calculated one from the Alexandria database"}, "values": {"refractive_index_at_long_wavelengths": 3.7, "electronic_permittivity": 13.7, "refractive_index_at_589_nm": 3.69, "refractive_index_at_589_nm_by_polarisation": {"at 34° from a": 3.74, "at 49° from c": 3.61, "along b": 3.91}, "birefringence_at_long_wavelengths": 1.352, "birefringence_at_589_nm": 0.3, "abbe_number": null, "onset_of_direct_absorption_at_1_per_μm_eV": 0.69, "onset_above_band_gap_eV": 0.1, "onset_of_direct_absorption_at_10_per_μm_eV": 1.33, "direct_absorption_at_589_nm_per_μm": 26, "efficiency_of_an_ideal_solar_cell_0.5_μm_thick_by_direct_absorption_percent": 17.7}, "ground_state": {"method": "r²SCAN+rVV10", "program": "dft", "energy_above_hull_meV_per_atom": 158, "magnetic_order": "none"}, "notes_on_the_results": {"notes": ["Every transition is moved up by 0.18 eV, which without the coupling would make the least direct gap 0.90 eV, as in HSE06. The coupling narrows r²SCAN's least direct gap by 0.21 eV, to 0.51 eV, which the shift makes 0.69 eV. It narrows r²SCAN's band gap by 0.24 eV, and the same change turns the 0.83 eV in HSE06 into 0.59 eV.", "Some polarisation reaches 1 per μm at 0.69 eV, and at 1.05 eV all of them do, a spread of 0.37 eV. The first polarisation lies at 35° from a and the last along b, 90° apart.", "Up to 8 eV, the mean ε₂, smoothed, has peaks of 12 at 2.7 eV and 13 at 3.4 eV.", "Light of 589 nm lies above the direct gap, so the index there is the real part of a complex one, which we haven't tested and which can change fast with the wavelength. The mean index doesn't rise from 656 nm to 486, where it is 3.73 and 3.69, so it has no Abbe number.", "Sunlight (AM1.5G) offers 62.7 mA/cm² above the band gap of 0.59 eV, of which a film 500 nm thick on a mirror, with no reflection at its front, absorbs 60.0 by direct transitions. With only the radiative loss of a perfect absorber with that gap, a film's efficiency would be 17.7%.", "Without the coupling, by the same functional and shift, absorption would reach 1 per μm at 0.93 eV, which is 0.10 eV above its band gap of 0.83 eV; the spread between polarisations would be 0.81 eV; at 589 nm the absorption would be 21 per μm and the index 3.69; a film's efficiency would be 25.2%.", "The remaining notes are on the crystal's structure and ground state.", "Another structure of this formula, one from Alexandria in space group P2_1/m too but with its atoms arranged differently, lies 129 meV per atom below the crystal."]}, "run_times": {"this_property": ["r²SCAN single point, 2 runs (8 atoms): 8 s (48 k-points) and 12 s (168 k-points) on 4 vCPUs (AMD EPYC).", "r²SCAN single point with band energies (8 atoms, 96 k-points, bands at 181 k-points): 11 s on 16 vCPUs (AMD EPYC).", "r²SCAN single point with band energies, 2 runs (8 atoms, 96 k-points): 13 s (bands at 48 k-points) and 15 s (bands at 50 k-points) on 4 vCPUs (AMD EPYC).", "HSE06 single point with band energies (8 atoms, 72 k-points, bands at 6 k-points): 24 s on 16 vCPUs (AMD EPYC).", "r²SCAN+SOC single point with band energies (8 atoms, 72 k-points, with a search for the band edges over many further k-points): 18 s on 16 vCPUs (AMD EPYC).", "r²SCAN+SOC ground state and band symmetries (8 atoms, 128 k-points): 53 s on 16 vCPUs (AMD EPYC).", "r²SCAN+SOC single point with independent-particle optics (8 atoms, 252 k-points, 2,016-point k-mesh for the optics, 80 empty bands): 29 min on 16 vCPUs (AMD EPYC).", "r²SCAN single point with independent-particle optics (8 atoms, 252 k-points, 2,016-point k-mesh for the optics, 40 empty bands): 1.8 min on 16 vCPUs (AMD EPYC).", "r²SCAN single point with independent-particle optics (8 atoms, 144 k-points, 40 empty bands): 6.2 min on 4 vCPUs (AMD EPYC).", "Together these used 9.1 vCPU-hours."]}}